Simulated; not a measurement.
{"step": "B2* → 2 B*", "face": "Ru(0001)", "about": "Part of a survey of atoms and small clusters of C, B, Si and P, some with N or O, which a precursor or co-reactant might leave in the thermal atomic layer deposition of Ru on itself. The slab was cut from the crystal at rev-vdW-DF2's lattice (a = 2.711, c = 4.276 Å), and is 6.4 Å thick, with its lowest 50% of atoms held. In rev-vdW-DF2's tests of this slab with Cl, CO and an adatom, a finer k-mesh than the energies' moved an energy of adsorption by up to 0.01 eV (0.5%), a wider cell (where the site was the same) by 0.01 eV (0.6%), and more held layers by 0.07 eV (3.3%), where the percentages are of those energies' mean size.", "method": "Plane-wave PAW DFT in our DFT code. rev-vdW-DF2 made the structures and vibrations, from starts that learned potentials proposed, and r²SCAN+rVV10, optB88-vdW and RPBE are single points on those structures. optB88-vdW is close kin to rev-vdW-DF2, so their agreement shows little, and RPBE has no dispersion, so it binds large fragments too weakly. A star marks what is adsorbed. Each fragment is alone in its cell on a clean face, where a film that grows is crowded and rough. Energies are electronic, with no zero-point energy unless they say so. The slab is Ru64, with its lowest 32 atoms held, in a cell of 1.02 nm² by 20 Å, with a dipole correction. Its k-mesh is 2×2 shifted for structures and 3×3 shifted for energies, which are extrapolated from a Gaussian smearing of 0.2 eV. Each energy had a search for lower electronic states. rev-vdW-DF2's also tested for a magnet, and the other methods have spin only where it found one. Wavenumbers are with the slab held still, so by the reduced mass the stretch of a bond to one of its atoms is too low, by up to about half where that atom is much the lighter. Reactants and products are each at their lowest found, and apart, from runs that aren't among those timed here. Atoms count as bonded within 1.22 times the sum of their covalent radii plus 0.1 Å, and hollows of different stacking aren't told apart.", "search": "The learned potential PET-MAD began 18 scans and 40 guesses with the bonds half made, and refined the lowest, which it also tried at 24 other places. Another learned potential climbed from 32 copies of the lowest tops. DFT tried 1 of the lowest paths, and a lower one may exist. Moves between sites and conformers are taken to be faster than the step. One calculator jumped between all these structures, which is the likely cause of any warning on its trajectory's energy.", "known_errors": ["Against 15 barriers of small molecules on Ru, Rh, Ir and NiAl, derived from measurements (three are those of functionals that match molecular beams, one of them RPBE), the mean absolute error was 0.41 eV (46% of the mean size) in rev-vdW-DF2, 0.50 (55%) in r²SCAN+rVV10, 0.35 (39%) in optB88-vdW and 0.16 (18%) in RPBE. On average rev-vdW-DF2 put the 7 from the gas 0.56 eV (77%) too low, the 5 splittings on the surface 0.29 eV (31%) too low and the 3 recombinations 0.28 eV (22%) too high. In rev-vdW-DF2, 29 differences between them of over 0.2 eV (0.87 on average) were 58% off, and 86% had the right sign. So rev-vdW-DF2 missed our pass mark (0.2 eV and 25%, with differences under 50% off and 85% right in sign). RPBE met it. Trends between faces are barely tested. No measured case had a halogen, a precursor or a large ligand, or was on Mo or a silicide.", "No measured case had B, Si, P, a bare cluster or a C–C scission, and the error in an energy of formation grows with each atom.", "A random 162 steps were searched again on PET-MAD alone, about three times as hard and from another seed. In rev-vdW-DF2 its top was over 0.1 eV lower (about 14% of a typical barrier) in 24, and that much higher in 11. Only 10 of the lower ones were converged saddles that lead to the products, and those were at most 0.5 eV lower.", "As a test of the program alone, VASP made r²SCAN+rVV10 single points on the same structures for 1099 steps of smaller fragments without spin. Its barriers differed from our DFT code's by a mean 0.004 eV (0.6% of their mean size), and by at most 0.03."], "outcome": "The top is a saddle that was converged on DFT's forces, with a negative curvature along its mode. DFT relaxations from its two sides gave the structures before and after it. Those could stop at 0.05 eV/Å, so either may be a shelf and no true minimum.", "top_above_the_reactants_eV": {"rev-vdW-DF2": 0.66, "r²SCAN+rVV10": 0.68, "optB88-vdW": 0.66, "RPBE": 0.7, "range": "0.04 eV, 6% of their mean size (0.02 eV without RPBE)"}, "reaction_energy_eV": {"rev-vdW-DF2": 0.08, "r²SCAN+rVV10": 0.02, "optB88-vdW": 0.06, "RPBE": 0.15, "range": "0.13 eV, of values near zero (0.06 eV without RPBE)", "signs": "too near zero to tell"}, "rates": {"about": "By transition-state theory, at kT/h over the highest in free energy of the top and the two sides, with no tunnelling, diffusion or count of equivalent paths. Where two fragments meet, a constant is per site, and is to be multiplied by both coverages. The adsorbate's atoms vibrate harmonically on a rigid slab, with imaginary modes and those under 50 cm⁻¹ raised to that, which understates the entropy of what is loosely bound.", "°C": [200, 300, 400], "forward": {"rev-vdW-DF2_zero_point_change_to_the_top_eV": -0.04, "rev-vdW-DF2_prefactor_over_the_top_at_300_°C_per_s": "8.0e+12", "log10_rate_constant_per_s": {"rev-vdW-DF2": [6.2, 7.4, 8.3], "r²SCAN+rVV10": [6.1, 7.3, 8.2], "optB88-vdW": [6.2, 7.4, 8.3], "RPBE": [5.8, 7.1, 8.0], "range": [0.4, 0.3, 0.3], "range_without_RPBE": [0.1, 0.1, 0.1]}}, "backward": {"rev-vdW-DF2_zero_point_change_to_the_top_eV": -0.02, "rev-vdW-DF2_prefactor_over_the_top_at_300_°C_per_s": "7.9e+12", "log10_rate_constant_per_s": {"rev-vdW-DF2": [6.9, 8.0, 8.7], "r²SCAN+rVV10": [6.1, 7.3, 8.2], "optB88-vdW": [6.6, 7.8, 8.5], "RPBE": [7.3, 8.3, 9.0], "range": [1.2, 1.0, 0.8], "range_without_RPBE": [0.8, 0.7, 0.5]}}}, "in_rev-vdW-DF2": {"apart": {"B2*": "B to 3 Ru (×2)", "B*": "B to 3 Ru"}, "along_the_path": {"before": {"eV_against_the_top_on_the_structures_mesh": -0.69, "parting_B1–B2_Å": 1.67, "bonded": "B to 3 Ru (×2)"}, "top": {"eV_against_the_top_on_the_structures_mesh": 0.0, "parting_B1–B2_Å": 2.14, "bonded": "B to 3 Ru (×2)"}, "after": {"eV_against_the_top_on_the_structures_mesh": -0.35, "parting_B1–B2_Å": 2.92, "bonded": "B to 3 Ru (×2)"}}, "at_the_top": {"bonds_to_the_slab_Å": {"B1–Ru(s)": [2.02, 2.03, 2.08], "B2–Ru(s)": [1.95, 1.98, 2.46]}, "own_bonds_Å": {"B1–B2": 2.14}, "bader_charge_e": 0.1, "bader_charges_e": {"B1": 0.02, "B2": 0.08}, "work_function_eV": {"clean": 5.3, "with_it": 5.38}, "d_band_centre_of_the_bonded_atoms_when_clean_eV": -1.46, "largest_move_of_a_slab_atom_Å": 0.15, "wavenumbers_cm-1": "268i 332 455 529 570 594", "structure_Å": "B1 0.00 0.00 1.26; B2 0.86 -1.96 1.31; Ru(s) -1.46 -0.77 0.08; Ru(s) 1.46 -0.63 0.02; Ru(s) -0.02 1.72 0.09; Ru(s) -0.11 -3.15 0.06; Ru(s) 2.68 -3.05 0.07"}}, "run_times": ["a search for a fragment's poses with the learned potential PET-MAD (66 atoms): 72 s on 16 vCPUs (AMD EPYC).", "a search for a step's saddles with the learned potential PET-MAD (66 atoms): 361 s on 16 vCPUs (AMD EPYC).", "rev-vdW-DF2 search for a saddle and its ends in our DFT code, with the learned potential PET-MAD choosing the steps (66 atoms): 955 s on 16 vCPUs (Intel Xeon).", "rev-vdW-DF2 relaxation of a slab in our DFT code (64 atoms): 29 s on 16 vCPUs (AMD EPYC).", "rev-vdW-DF2 single point on a slab in our DFT code, with a search for lower electronic states, 3 runs (64 to 66 atoms): 18 to 251 s each on 16 vCPUs (AMD EPYC).", "r²SCAN+rVV10 single point on a slab in our DFT code, with a search for lower electronic states, 2 runs (64 to 66 atoms): 89 to 108 s each on 16 vCPUs (AMD EPYC).", "optB88-vdW single point on a slab in our DFT code, with a search for lower electronic states, 2 runs (64 to 66 atoms): 27 to 38 s each on 16 vCPUs (AMD EPYC).", "RPBE single point on a slab in our DFT code, with a search for lower electronic states, 2 runs (64 to 66 atoms): 27 to 44 s each on 16 vCPUs (AMD EPYC, Intel Xeon).", "searches for saddles and their ends with a learned potential, and not DFT (66 atoms): 13 s on one shared H100.", "rev-vdW-DF2 force constants of an adsorbate by finite differences in our DFT code (66 atoms): 179 s on 16 vCPUs (AMD EPYC)."]}